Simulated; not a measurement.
{"formula": "Sc2Co", "space_group": "I4/mcm", "property": "relaxed structure and ground state", "method": {"name": "r²SCAN0", "program": "dft", "in_general": "The crystal is relaxed with density functional theory in a plane-wave PAW code, using r²SCAN0, a hybrid of r²SCAN with a quarter of exact exchange, with spin. DFT starts from a learned potential's guess (PET-MAD or PET-OMat) where that lies near the starting structure, and from the starting structure too where the guess goes far. A few collinear magnetic orders are tried wherever a moment survives, and the relaxation keeps the starting symmetry unless such an order lowers it. All this is at 0 K, for perfectly ordered crystals, without zero-point energy, spin–orbit coupling, a Hubbard U or long-range dispersion forces. Here r²SCAN relaxes each crystal first and searches its magnetic orders. r²SCAN0 then relaxes it again on a coarser k-mesh, and its energy is corrected to the usual mesh by the change that r²SCAN shows between the two. In HSE06, where we tested it, that leaves an error of about 2 meV per atom in an insulator, and up to 20 in a metal. Where both functionals give a crystal no moments and a gap of over 0.15 eV, and r²SCAN shows that the coarser mesh displaces its structure, that is corrected in the same way.", "caveats": ["The hcp Co that was compared keeps the crystal's symmetry. In our tests in HSE06, a state of its d orbitals with lower symmetry lay up to 0.11 eV per atom below that, though still above fcc Co."]}, "notes": ["r²SCAN0 began from r²SCAN's result, and ran on a coarser k-mesh. Its energy is corrected to the usual mesh by the change that r²SCAN shows between the two, which in a metal leaves it uncertain by 5 to 20 meV per atom.", "The hcp Co that was compared keeps the crystal's symmetry. In our tests in HSE06, a state of its d orbitals with lower symmetry lay up to 0.11 eV per atom below that, though still above fcc Co."], "caution": "Some of these results are doubtful; see the notes after them.", "structure": {"cell": {"a": 6.429, "c": 5.944}, "sites": [["Sc", "8h", 0.1773, 0.6773, 0], ["Co", "4a", 0, 0, 0.25]], "relaxed_in": "r²SCAN0", "starting_structure": "a measured one from the Crystallography Open Database", "before_relaxation": {"space_group": "I4/mcm", "cell": {"a": 6.377, "c": 5.618}, "sites": [["Sc", "8h", 0.1744, 0.6744, 0], ["Co", "4a", 0, 0, 0.25]]}}, "values": {"volume_Å3_per_atom": 20.48, "density_g_per_cm3": 4.02, "formation_energy_eV_per_atom": -0.118, "band_gap_eV": 0.0, "magnetic_order": "ferrimagnetic", "net_spin_moment_μB_per_formula_unit": 0.07, "largest_atomic_spin_moment_μB": 1.83}, "measured": ["Measured at an unlisted temperature: a = 6.377 Å and c = 5.618 Å (Havinga et al., Journal of the Less-Common Metals 27, 169, 1972; COD 1524513). The relaxed volume is 7.5% larger. In the measured cell, the relaxed fractional coordinates put every atom within 0.03 Å of its measured place. One Co atom's 2 nearest Co in the measured crystal lie at a mean of 2.81 Å, and in the relaxed one the same atoms lie at a mean of 2.97 Å. Either the calculation or the measurement may be at fault, since published coordinates are often much less sure than the cell."], "notes_on_the_results": {"notes": ["Relaxed Sc₂Co: space group I4/mcm, 6 atoms in the primitive cell, 20.48 Å³ per atom, 4.02 g/cm³", "Neighbours: Sc has 4 Co at 2.79 Å and 7 Sc (1 at 3.22, 2 at 3.25 and 4 at 3.35 Å). Co has 8 Sc at 2.79 Å and 2 Co at 2.97 Å.", "Formation energy: −0.118 eV per atom, from hcp Sc (space group P6_3/mmc, ferromagnetic in the lowest state that our search found in r²SCAN0, unlike the real metal) and hcp Co (space group P6_3/mmc, antiferromagnetic in the lowest state that our search found in r²SCAN0, unlike the real metal).", "Magnetism: ferrimagnetic, with a net moment of 0.07 μB per formula unit (μ₀M = 0.014 T). The moments within atomic spheres, whose radii are about 0.4 of each atom's shortest bond and so grow with it, are Sc 0.45, Co −1.83 μB. They are largely cancelled by an opposed spin that is spread over the other atoms and between them. r²SCAN gives smaller moments or none. These came from a start with parallel high spins in r²SCAN0. Opposed spins of that size weren't tried, so they may lie lower.", "The d or f electrons can settle in several states. Started with a U on them, they end 6 meV per atom lower than from the usual start, before r²SCAN0 moves any atom, and that state is given. The U itself isn't in the result. In a metal so small a difference may come from the coarse k-mesh, so the other state may be the lower. In a magnetic alloy or element, r²SCAN0 has several states of the d orbitals, and one of lower symmetry may lie below this one. In our tests in HSE06 one did in four of eight such metals, by 0.04 to 0.21 eV per atom.", "r²SCAN had relaxed the crystal to 18.74 Å³ per atom.", "Band gap (r²SCAN0): none, so it is a metal."], "on_the_method": {"caveats": ["The U itself isn't in the result. In a metal so small a difference may come from the coarse k-mesh, so the other state may be the lower. In a magnetic alloy or element, r²SCAN0 has several states of the d orbitals, and one of lower symmetry may lie below this one. In our tests in HSE06 one did in four of eight such metals, by 0.04 to 0.21 eV per atom."]}}, "run_times": {"this_calculation": ["r²SCAN single point, 23 runs: from 3 s (6 atoms, 7×7×7 k-mesh, light settings) to 74 s (6 atoms, 7×7×7 k-mesh, spin-polarised, light settings) on 4 vCPUs, summing to 8.5 min.", "r²SCAN single point, 2 runs (12 atoms, spin-polarised): 11 s (144 k-points, light settings) and 15 s (360 k-points) on 16 vCPUs.", "r²SCAN single point (12 atoms, 144 k-points, spin-polarised, light settings): 3 s on one H100 GPU.", "r²SCAN relaxation (6 atoms, 7×7×7 k-mesh, spin-polarised, 5 steps): 14 s on 16 vCPUs (AMD EPYC).", "r²SCAN relaxation (12 atoms, 180 k-points, spin-polarised, 5 steps): 4 s on one H100 GPU.", "r²SCAN relaxation (6 atoms, 7×7×7 k-mesh, spin-polarised, 5 steps): 31 s on 4 vCPUs (AMD EPYC 9R45).", "r²SCAN0 single point, 4 runs (spin-polarised): from 1.9 min (6 atoms, 108 k-points) to 6.7 min (12 atoms, 54 k-points) on 16 vCPUs (AMD EPYC), summing to 17 min.", "r²SCAN0 relaxation, 2 runs (spin-polarised): 3.4 min (6 atoms, 108 k-points, 5 steps) and 15 min (12 atoms, 54 k-points, 6 steps) on 16 vCPUs (AMD EPYC).", "Together these used 10 vCPU-hours and 7 s of an H100."]}}